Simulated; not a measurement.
{"formula": "MgV6O5F19", "space_group": "P1", "property": "relaxed structure and formation energy", "method": {"name": "r²SCAN+U+rVV10 (U = 1 eV on V)", "program": "dft", "known_error": "On oxides and halides with a U in our tests, it missed measured formation enthalpies by 0.03 eV per atom and volumes by 2% on average; but in 131 F-rich crystals, r²SCAN+rVV10, mostly without a U, made every volume smaller than the measured one, by 6% on average. Its competing phases and elements may have used any of our builds. Put on one zero, their energies agreed within 0.13 meV per atom in nine of ten, but about one magnetic run in fifty ended in another state."}, "notes": ["A learned potential took the relaxation's first steps, and DFT finished it. No distortion of lower symmetry was looked for, except any that an order of spins or orbitals brings, so the crystal may be unstable against one.", "The hull is built from a list of measured and predicted phases of these elements, in the same method. Most of those were relaxed by a learned potential and then loosely by DFT, which in a few left the potential's cell as it was.", "The energies of the metals with a U, and of O₂, F₂ and Cl₂, each have a shift that is fitted to measured formation enthalpies.", "In our tests on fluorides of Cr and Co, the method favoured the metal's higher valence by about 0.2 eV per metal atom, which bears on the energy above the hull.", "A label such as V1 counts that element's sites, in the structure's order.", "The formation energy is relative to hcp Mg, V's fitted energy, O₂'s fitted energy and F₂'s fitted energy.", "In our tests on five chlorides and bromides, the gap in r²SCAN with a U was up to 1.5 eV too narrow. We have tested no fluoride, whose gap may be several eV too narrow.", "r²SCAN+U+rVV10 can choose the wrong magnetic order, or give one to a crystal that really has none.", "A U can give moments to a compound with one d electron that really has none, as it does the metal SrVO₃, and VO₂, whose ions really pair."], "caution": "Some of these results are doubtful; see the notes after them.", "structure": {"cell": {"a": 5.367, "b": 5.299, "c": 13.302, "alpha": 78.52, "beta": 89.94, "gamma": 90.36}, "sites": [["Mg", "1a", 0.0075, -0.0055, 0.017], ["V", "1a", 0.2612, 0.3588, 0.8348], ["V", "1a", 0.2894, 0.9233, 0.5144], ["V", "1a", 0.3203, 0.6548, 0.1964], ["V", "1a", 0.6941, 0.8402, 0.8362], ["V", "1a", 0.7533, 0.1741, 0.1983], ["V", "1a", 0.7713, 0.4507, 0.5165], ["O", "1a", 0.4616, 0.6826, 0.508], ["O", "1a", 0.4754, 0.0533, 0.8384], ["O", "1a", 0.477, 0.3792, 0.1999], ["O", "1a", 0.5388, 0.8749, 0.1919], ["O", "1a", 0.5389, 0.5645, 0.8332], ["F", "1a", 0.044, 0.9628, 0.1699], ["F", "1a", 0.0541, 0.264, 0.5224], ["F", "1a", 0.0507, 0.6272, 0.8462], ["F", "1a", 0.2177, 0.3747, 0.7065], ["F", "1a", 0.2755, 0.0845, 0.3874], ["F", "1a", 0.2505, 0.7206, 0.0564], ["F", "1a", 0.265, 0.2596, 0.977], ["F", "1a", 0.2213, 0.6224, 0.3221], ["F", "1a", 0.2696, 0.9065, 0.6458], ["F", "1a", 0.5693, 0.1549, 0.5235], ["F", "1a", 0.7371, 0.4481, 0.6461], ["F", "1a", 0.7935, 0.0581, 0.3267], ["F", "1a", 0.7587, 0.7644, 0.9768], ["F", "1a", 0.7547, 0.2239, 0.0561], ["F", "1a", 0.7447, 0.5292, 0.3843], ["F", "1a", 0.7979, 0.9264, 0.711], ["F", "1a", 0.9694, 0.1163, 0.8635], ["F", "1a", 0.9666, 0.4549, 0.1894], ["F", "1a", 0.9806, 0.7667, 0.5095]], "relaxed_in": "r²SCAN+U+rVV10 (U = 1 eV on V)", "before_relaxation": {"source": "a calculated one from the Materials Project", "space_group": "P1", "cell": {"a": 5.341, "b": 5.384, "c": 15.509, "alpha": 80.49, "beta": 89.79, "gamma": 89.79}, "sites": [["Mg", "1a", 0, 0, 0], ["V", "1a", 0.2626, 0.3519, 0.839], ["V", "1a", 0.2889, 0.9581, 0.5138], ["V", "1a", 0.3145, 0.6537, 0.1884], ["V", "1a", 0.7021, 0.8344, 0.8364], ["V", "1a", 0.7547, 0.1602, 0.1948], ["V", "1a", 0.7719, 0.4829, 0.5178], ["O", "1a", 0.4685, 0.7238, 0.4949], ["O", "1a", 0.4729, 0.052, 0.826], ["O", "1a", 0.4765, 0.3934, 0.1703], ["O", "1a", 0.5367, 0.8804, 0.1749], ["O", "1a", 0.5518, 0.5534, 0.833], ["F", "1a", 0.0394, 0.9385, 0.2033], ["F", "1a", 0.0514, 0.2735, 0.5403], ["F", "1a", 0.0599, 0.6232, 0.8652], ["F", "1a", 0.1735, 0.3957, 0.7294], ["F", "1a", 0.1743, 0.0746, 0.408], ["F", "1a", 0.1855, 0.7382, 0.0702], ["F", "1a", 0.2889, 0.2349, 0.9612], ["F", "1a", 0.2989, 0.5934, 0.3037], ["F", "1a", 0.3339, 0.9456, 0.6277], ["F", "1a", 0.5536, 0.2074, 0.4947], ["F", "1a", 0.6704, 0.4414, 0.6281], ["F", "1a", 0.6885, 0.0969, 0.3072], ["F", "1a", 0.7273, 0.7926, 0.9604], ["F", "1a", 0.8201, 0.2019, 0.0699], ["F", "1a", 0.8296, 0.5684, 0.4049], ["F", "1a", 0.8424, 0.8968, 0.7322], ["F", "1a", 0.963, 0.1174, 0.8678], ["F", "1a", 0.9712, 0.438, 0.1983], ["F", "1a", 0.9832, 0.771, 0.5396]]}}, "values": {"formation_energy_eV_per_atom": -2.868, "energy_above_hull_meV_per_atom": 39, "band_gap_eV": 1.36, "density_g_per_cm3": 3.45, "volume_Å3_per_atom": 11.96, "magnetic_order": "antiferromagnetic", "kind_of_order_is_decided_in_this_method": true, "net_moment_μB_per_formula_unit": 0.0, "dimensions_of_bonding": 2, "is_polar": true, "nearest_neighbours_Å": {"V–O": 1.6, "V–F": 1.71, "Mg–F": 1.95}, "neighbours": {"Mg": "6 F at 1.95 to 2.03 Å", "V1 and V5": "4 F at 1.71 to 2.01 Å and 2 O at 1.84 to 1.98 Å [VF₄O₂ octahedron, uneven bonds, angles 77 to 101°]", "V2": "1 O at 1.60 Å and 5 F (4 at 1.74 to 1.95 and 1 at 2.23 Å) [VOF₅ octahedron, uneven bonds, angles 77 to 103°]", "V3 and V4": "2 O at 1.64 to 1.68 Å and 4 F (2 at 1.73 to 1.87 and 2 at 2.15 to 2.22 Å) [VO₂F₄ octahedron, uneven bonds, angles 73 to 105°]", "V6": "5 F at 1.73 to 2.00 Å and 1 O at 2.06 Å [VF₅O octahedron, uneven bonds, angles 82 to 99°]", "O1, O2 and O4": "2 V (1 at 1.60 to 1.64 and 1 at 1.97 to 2.06 Å) (161 to 169° apart)", "O3 and O5": "2 V at 1.68 to 1.85 Å (155 to 156° apart)", "F1 and F17": "2 V at 2.01 to 2.19 Å and 1 Mg at 2.02 to 2.03 Å", "F2, F3 and F18": "2 V (1 at 1.81 to 1.86 and 1 at 2.18 to 2.23 Å) (157° apart)", "F4, F5, F8, F9, F11, F12, F15 and F16": "1 V at 1.71 to 1.74 Å", "F6, F7, F13 and F14": "1 V at 1.86 to 1.87 Å and 1 Mg at 1.95 to 1.96 Å", "F10 and F19": "2 V at 1.86 to 2.00 Å (151 to 163° apart)"}, "shortest_distances_of_other_pairs_Å": {"Mg–V": 3.08, "V–V": 3.44}, "lowest_mixture_of_other_formulas": [{"formula": "MgV2O2F8", "space_group": "C2/m", "share_of_atoms": 0.419, "formation_energy_eV_per_atom": -2.987, "structure_is_by_analogy": true}, {"formula": "VOF2", "space_group": "Cc", "share_of_atoms": 0.258, "formation_energy_eV_per_atom": -2.871, "structure_is_from": "our own calculations"}, {"formula": "VF4", "space_group": "P2_1/c", "share_of_atoms": 0.161, "formation_energy_eV_per_atom": -2.982}, {"formula": "VOF3", "space_group": "P2_1/c", "share_of_atoms": 0.161, "formation_energy_eV_per_atom": -2.685, "structure_is_from": "the Materials Project"}], "energy_above_that_mixture_meV_per_atom": 39}, "notes_on_the_results": {"notes": ["The crystal's relaxation moved far from the starting structure.", "Through its 6 F, Mg shares edges with 4 V. Through their 2 O and 4 F, V1 and V3 to V5 each share an edge with 1 Mg, and corners with 4 V (V–O/F–V 155 to 169°). Through their 1 O and 5 F, V2 and V6 each share corners with 4 V (V–O/F–V 151 to 163°).", "The strongest bonds, judged by their lengths, form layers, and the shortest contact between those is F–F at 2.68 Å.", "Occupations of the d shells' natural orbitals, out of 1 for each spin, with U = 1 eV on V: V1, majority 0.96, 0.31, 0.26, 0.22, 0.21 and minority 0.28, 0.26, 0.18, 0.17, 0.12; V2, majority 0.37, 0.34, 0.33, 0.29, 0.22 and minority 0.36, 0.33, 0.29, 0.28, 0.22; V3, majority 0.37, 0.32, 0.30, 0.29, 0.26 and minority 0.35, 0.34, 0.30, 0.29, 0.26; V4, majority 0.37, 0.32, 0.30, 0.29, 0.26 and minority 0.35, 0.34, 0.30, 0.29, 0.26. Other sites are left out.", "The electrons with a U may settle in several states, and this is the lowest that a search found in this cell.", "Whether the band gap is direct is left open, since the calculated cell, of 62 atoms, is nearly 6 copies of a smaller one, whose bands it folds together."]}, "run_times": {"relaxation_and_ground_state": ["The learned potential PET-OMat, first guess at the structure, which DFT may not use (31 atoms): 16 s on 4 vCPUs (Intel Xeon).", "r²SCAN+U+rVV10 single point (31 atoms, 24 k-points, spin-polarised): 22 s on 16 vCPUs (Intel Xeon).", "r²SCAN+U+rVV10 single point (31 atoms, 24 k-points, spin-polarised): 61 s on 4 vCPUs (Intel Xeon 6975P-C).", "r²SCAN+U+rVV10 search for the lowest filling of the orbitals (31 atoms, 9 k-points, spin-polarised, light settings): 6.0 min on 4 vCPUs (AMD EPYC 7R32).", "r²SCAN+U+rVV10 search for the lowest filling of the orbitals (62 atoms, 4 k-points, spin-polarised, light settings): 56 s on 16 vCPUs (AMD EPYC).", "r²SCAN+U+rVV10 relaxation, 6 runs: from 1.9 min (62 atoms, 32 k-points, spin-polarised, 2 steps) to 6.2 min (62 atoms, 24 k-points, spin-polarised, 17 steps) on 16 vCPUs, summing to 18 min.", "r²SCAN+U+rVV10 relaxation, 2 runs (31 atoms): 6 s (60 k-points, spin-polarised, 2 steps) and 10 s (30 k-points, 14 steps) on one H100 GPU.", "r²SCAN+U+rVV10 single point, 47 runs (light settings): from 11 s (31 atoms, 30 k-points) to 2.0 min (62 atoms, 16 k-points, spin-polarised) on 16 vCPUs, summing to 33 min.", "r²SCAN+U+rVV10 relaxation, 2 runs (62 atoms, spin-polarised): 1.9 min (18 k-points, 7 steps) and 5.9 min (64 k-points, 2 steps) on 16 vCPUs.", "r²SCAN+U+rVV10 single point with band energies, 3 runs (62 atoms, 64 k-points, spin-polarised): from 2.5 min (bands at 15 k-points) to 4.2 min (bands at 94 k-points) on 16 vCPUs (AMD EPYC), summing to 10 min.", "Together these used 19 vCPU-hours and 15 s of an H100."]}}